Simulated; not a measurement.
{"formula": "Tb3ONSe2", "space_group": "C2/m", "property": "point defect", "of": {"defect": "F on O's site"}, "method": {"name": "HSE06 supercell at one k-point, with the atoms held where r²SCAN left them after a search in PBEsol, and corrected for its size", "program": "VASP 6.6.1, with our DFT code for the band gap and the permittivities, and pydefect 0.10.1 for the correction"}, "notes": ["Charges from +1 to −1 were calculated, in a supercell of 56 atoms whose images lie 9.7 Å apart. There, at one mean-value k-point, away from Γ, VASP relaxed ten defect structures with PBEsol, and then, with r²SCAN, the best at each charge that the defect held. A relaxation stops, often at its first step in the second functional, once it is predicted to gain under 4 meV more in the first or 8 meV in the second, and that gain is counted. One that runs out of steps may have up to 50 meV left. The size correction (after Kumagai and Oba) uses a static permittivity of 13.0 to 16.6 by axis.", "Only the nearest neighbours are listed, so longer bonds may be left out.", "The remaining notes are on the crystal's structure and ground state.", "Tb is calculated as trivalent, with its 4f electrons held in the core, so their moment and levels are left out. Its PAW file is pslibrary's, regenerated with an added f projector that was set by agreement with VASP.", "Tb's filled 4f level can really lie above the anions' bands, and narrow the gap greatly.", "The gap in r²SCAN is usually too narrow, unless a real 4f level lies inside it."], "caution": "Some of these results are doubtful; see the notes after them.", "structure": {"cell": {"a": 15.548, "b": 3.914, "c": 9.753, "beta": 98.17}, "sites": [["Tb", "4i", 0.0476, 0, 0.2586], ["Tb", "4i", 0.1943, 0, 0.675], ["Tb", "4i", 0.3926, 0, 0.0555], ["O", "4i", 0.4627, 0, 0.8623], ["N", "4i", 0.0952, 0, 0.811], ["Se", "4i", 0.2141, 0, 0.1497], ["Se", "4i", 0.3702, 0, 0.5289]], "relaxed_in": "r²SCAN", "starting_structure": "a calculated one from the Materials Project"}, "values": {"host_band_gap_eV": 2.94, "stable_charges": [1, 0], "transition_levels": [{"charges": "+1/0", "above_valence_band_eV": 2.88, "below_conduction_band_eV": 0.06, "kind": "shallow donor"}]}, "ground_state": {"method": "r²SCAN", "program": "our DFT code", "energy_above_hull_meV_per_atom": 2, "magnetic_order_without_4f_moments": "none"}, "notes_on_the_results": {"notes": ["VASP then ran HSE06 on two of the defect's structures and on the perfect cell, with the atoms held. Those are the states that were stable in r²SCAN or might become so, and the hybrid hasn't tested any other charge. The valence-band top is the perfect cell's highest level, moved by r²SCAN's step from its k-point to the true top, and the gap of 2.9 eV is HSE06's by our DFT code. The 4f electrons of Tb are held in the core, so any band edge, level or trapping that they would bring is left out.", "As the Fermi level rises through the gap, the defect's charge goes from +1 to 0. (+1/0) is shallow: no deeper state of its electron was found, and a hydrogen-like model with a calculated band mass of 0.97 free-electron masses binds it by roughly 0.059 eV. No negative state was found to be stable in the gap.", "Counting from the valence-band top, the study from r²SCAN's energies, in the same gap, has (+1/0) shallow, about 0.059 eV from the conduction-band bottom by a hydrogen-like model.", "At a charge of +1, it has 4 Tb at 2.42 Å, 1 O at 2.71 Å and 2 N at 2.91 Å, where O had 4 Tb at 2.28 to 2.31 Å, 1 O at 2.77 Å and 2 N at 2.94 Å.", "In HSE06 some of the charge is in a band at a charge of 0, so that state is left out.", "At a charge of −1 the extra electrons spread widely from each of the search's usual starting structures that settled in PBEsol, whose conduction band lies too low. So four distorted starting structures were relaxed again at a k-point where that band lies 0.32 eV higher. None gave a settled structure with those electrons localised in the gap. A DX centre isn't ruled out.", "These further numbers aren't settled. A state at a charge of 0 isn't counted, since some of the charge is in a band. If it is counted, then by HSE06's own states, at +1 and 0, (+1/0) lies 0.12 eV below the conduction-band bottom. The energy of so spread an electron depends on the cell. At its one k-point, the perfect crystal's lowest empty level lies 0.17 eV above the conduction-band bottom, and the electron gains up to 0.11 eV by exchange with itself.", "A shallow level's depth isn't the hybrid's own, since the model takes its mass and permittivity from the study in r²SCAN. HSE06 often makes so wide a gap too narrow, by a few tenths of an eV or, in the widest, by over 2 eV, so levels may lie further from one edge or both than is given, and one just inside the true gap may be missed."], "on_the_method": {"known_error": "Twenty donors' levels were 0.13 eV from measured ones on average, but the eight deeper than 0.1 eV were 0.3 off and the worst 1.2."}}, "run_times": {"this_property": ["Our DFT code, r²SCAN single point (14 atoms, 36 k-points): 11 s on 4 vCPUs (AMD EPYC).", "Our DFT code, HSE06 single point with band energies (14 atoms, 36 k-points, bands at 2 k-points): 2.6 min on 16 vCPUs (AMD EPYC).", "Our DFT code, r²SCAN single point with band energies (14 atoms, 81 k-points, bands at 4 k-points): 24 s on 4 vCPUs (AMD EPYC).", "Our DFT code, r²SCAN DFPT Γ-point phonons, permittivity and Born charges with their ground state (14 atoms, 60 k-points, 768-point k-mesh for the field's response in a reduced basis): 24 min on 16 vCPUs (AMD EPYC).", "pydefect, finite-size charge corrections, 10 runs: 2 to 3 s each on 4 vCPUs, summing to 22 s.", "Its runs, timed or not, include those on the perfect crystal, and the semilocal search for the defect's structures."]}}